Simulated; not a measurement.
{"formula": "UAl3", "space_group": "Pm-3m", "property": "the formation energy and the cohesive energy", "method": {"name": "the RPA on formation and cohesion, starting from the crystal as relaxed in r²SCAN", "program": "VASP 6.6.1", "as_run": ["VASP calculated the energy by the RPA, with exact exchange, on r²SCAN's orbitals, for the structure that r²SCAN relaxed, and moved no atom."], "by_quantity": ["formation energy: RPA"], "in_general": "Exact exchange plus correlation in the random-phase approximation (RPA), on r²SCAN's orbitals, for the relaxed crystal, its elements and most free atoms, without vibrations. It takes metals and magnets. In our tests it missed 41 measured formation enthalpies by 0.05 eV per atom on average, and r²SCAN by 0.07. Twelve light insulators' cohesive energies were 0.1 to 0.4 eV per atom below the measurements in Goldzak et al. (2022). VASP gives the exchange and correlation energies. In a second check, our DFT code repeats them for the crystal and most elements, but no free atom. Our own scripts combine and extrapolate runs with several cutoffs, k-meshes, boxes and frozen cores.", "caveats": ["In our two tests on magnetic alloys the RPA was no surer than r²SCAN: both came within 0.02 eV per atom of CoPt's measured formation enthalpy, and bound FePt about 0.1 too strongly.", "The error is judged from the changes with the k-mesh and from tests against a second program. It leaves out the RPA's own error.", "The RPA's orbitals, r²SCAN's and not PBEsol's, were chosen here partly because they matched measured energies and volumes slightly better, in tests that may have included this crystal."]}, "notes": ["VASP calculated the energy by the RPA, with exact exchange, on r²SCAN's orbitals, for the structure that r²SCAN relaxed, and moved no atom.", "In our two tests on magnetic alloys the RPA was no surer than r²SCAN: both came within 0.02 eV per atom of CoPt's measured formation enthalpy, and bound FePt about 0.1 too strongly.", "The exact exchange has a correction for the frozen outer core of Al, from separate runs with and without those shells in the valence.", "The error is judged from the changes with the k-mesh and from tests against a second program. It leaves out the RPA's own error. The calculations went as far as 64 k-points for UAl₃, with reduced cutoffs on the finest mesh."], "caution": "Some of these results are doubtful; see the notes after them.", "structure": {"cell": {"a": 4.288}, "sites": [["U", "1a", 0, 0, 0], ["Al", "3c", 0, 0.5, 0.5]], "relaxed_in": "r²SCAN", "starting_structure": "a calculated one from the Materials Project"}, "values": {"formation_energy_by_the_RPA_in_eV_per_atom": -0.11, "cohesive_energy_by_the_RPA_in_eV_per_atom": null}, "notes_on_the_results": {"notes": ["Formation energy by the RPA: −0.11 ± 0.16 eV per atom, from α-U (space group Cmcm) and fcc Al (space group Fm-3m), whose energies were found beforehand. VASP has no atomic dataset made for an actinide's empty states, spin–orbit coupling is left out, and the error has a rough allowance for both. In our tests VASP's RPA missed the measured formation enthalpies of seven relaxed compounds of Th, U, Np and Pu by 0.20 eV per atom on average, mostly by binding them too weakly, and r²SCAN by 0.07. Solid U and Al are as r²SCAN+rVV10 relaxed them.", "r²SCAN itself gives a formation energy of −0.284 eV per atom.", "There is no cohesive energy by the RPA, since this set-up has no energy for a free atom of U. r²SCAN itself gives a cohesive energy of 4.34 eV per atom.", "UAl₃ was run with spin, in the magnetic order that it was relaxed in, and r²SCAN's orbitals give it up to 2.4 μB on an atom."], "on_the_method": {"caveats": ["VASP has no atomic dataset made for an actinide's empty states, spin–orbit coupling is left out, and the error has a rough allowance for both. In our tests VASP's RPA missed the measured formation enthalpies of seven relaxed compounds of Th, U, Np and Pu by 0.20 eV per atom on average, mostly by binding them too weakly, and r²SCAN by 0.07."], "uncertainty_of_the_calculation": {"formation energy": "0.16 eV per atom"}}}, "run_times": {"this_calculation": ["Choice of k-meshes: 2 s on 4 vCPUs (AMD EPYC).", "VASP, r²SCAN ground state, 2 runs (8 atoms, spin-polarised): 42 s (2×2×2 k-mesh) and 4.3 min (12×12×12 k-mesh) on 16 vCPUs (AMD EPYC).", "VASP, RPA@r²SCAN total energy with its ground state (8 atoms, 2×2×2 k-mesh, 460 eV cutoff, all bands, 307 eV response cutoff, spin-polarised): 27 min on 32 vCPUs (AMD EPYC).", "VASP, EXX@r²SCAN energy with its ground state, 2 runs (8 atoms, 2×2×2 k-mesh, spin-polarised): 59 s to 2.4 min each on 16 vCPUs (Intel Xeon).", "VASP, RPA@r²SCAN total energy at reduced cutoffs with its ground state (8 atoms, 2×2×2 k-mesh, 380 eV cutoff, bands to 191 eV, 131 eV response cutoff, spin-polarised): 3.1 min on 16 vCPUs (AMD EPYC).", "VASP, RPA@r²SCAN total energy at reduced cutoffs with its ground state, 2 runs (8 atoms, 380 eV cutoff, bands to 191 eV, 131 eV response cutoff, spin-polarised): 6.0 min (3×3×3 k-mesh) and 16 min (4×4×4 k-mesh) on 32 vCPUs (AMD EPYC).", "Together these used 29 vCPU-hours."]}}